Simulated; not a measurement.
{"film": "amorphous In–Ga oxide (In:Ga = 3:1)", "defect": "one added H", "method": "Plane-wave PAW DFT in VASP 6.6.1, with the potentials In_d, Ga_d_GW, Zn, O and H, at 450 eV, in a periodic amorphous cell of about 72 metal atoms, made self-consistent at the one k-point (¼, ¼, ¼). Each run begins with a rough one in PBEsol, which in a charged cell gives a BRMIX warning, as it starts from neutral atoms. Every run is a single point at a structure that r²SCAN relaxed in our DFT code, in a cell that a learned potential had quenched. A defect's structure is a minimum from a search about one site. It needn't be the lowest there, nor its charge the stable one. The cell has one defect for about 100 O, and a uniform background cancels any charge. Its O are matched to the perfect film's by the least movement, which also names any vacant site, and a distance from the defect is from the nearest of that site and its H. r²SCAN and LAK are meta-GGAs, and HSE06 is a screened hybrid. A shift is a core electron's binding energy, as XPS sees it, less its element's mean in the perfect cell. An initial-state shift has no hole, and is that of the depth of r²SCAN's 1s level, for the metals too. A shift with the hole comes from the cost in total energy of taking an electron from one atom's O 1s, In 3d, Ga 2p or Zn 2p shell and out of the cell, while the valence electrons relax, without spin, and the atoms and the other core electrons are held. That cost less the 1s level's depth is set against its mean over eight O, or two atoms of that metal, drawn at random from the perfect cell, and the difference is added to the initial-state shift. A defect's cell is aligned with the perfect one on the levels of the half of the atoms that lie furthest from the defect. The atoms described are any hydroxyl's O, the nearest metal to any H on metal and, where electrons are trapped, the nearby metal or pair of metals whose spheres gain most s electrons in r²SCAN. Beside an H, those must also match the metals that hold the electrons in our DFT code. If that leaves no O or no metal, the most changed one is added, which is that within 4 Å whose 1s level the defect moves most, up or down. In, Ga and Zn count as bonded to O within 2.65, 2.35 and 2.5 Å, and to H within 2.45, 2.2 and 2.25, and H to O within 1.3.", "film's_making": "The film is modelled by 8 cubic, periodic and stoichiometric cells of 180 atoms, with no surface and no hydrogen of their own. A learned potential cooled each from a melt, at 10 K/ps from 1,900 to 700 K, at no pressure. r²SCAN relaxed the cells to zero pressure, though a cube keeps a shear stress of about 1 GPa, and aged them: it put a vacancy (neutral, and +2) or a proton at each O, or a hydride beside each metal atom, relaxed, undid that and relaxed again, and kept any form that was over 0.04 eV lower with no O–O or metal–metal bond. A wider search can still find lower ones. A sputtered or ALD film isn't made so, and its structure may differ.", "known_errors": "An initial-state shift can have the wrong sign beside a defect: in our first 450 or so defects, r²SCAN's hole added 0.4 to 1.0 eV at a hydroxyl, and took 0.3 to 1.0 eV from a metal with trapped electrons, 0.2 ± 0.1 from a hydride's metal and 0.1 ± 0.2 from an O beside a vacancy. Beside a charged defect that was alone, with no free carriers, the shifts would be roughly 0.2 eV higher for each positive charge and lower for each negative one, which can be 100% of them, and that isn't added. The few drawn atoms leave the zero of the shifts with a hole unsure by about 0.04 eV, or 8% of a shift of 0.5 eV. In five defects' cells, a cutoff of 600 eV or four k-points moved r²SCAN's shifts by at most 0.01 eV, or 2% of their mean size. Between gases, such shifts were within about 5% of those of PySCF with all electrons, though each metal had only two or three gases. No larger cell was tried, and no second code has repeated a film.", "lab_check": "Against hydroxyls' measured O 1s shifts in eight crystalline hydroxides and oxyhydroxides, r²SCAN's were 14% (0.16 eV) off on average, mostly too small, which passes our bar of 25%. LAK's and HSE06's were 12% off. In amorphous InGaZnO₄, ZnGa₂O₄ and ZnAl₂O₄, seven separations of O 1s from a metal's line, less the same in that metal's own oxide, were 92% (0.23 eV) off in r²SCAN, which misses that bar, though the sources themselves scatter by 0.1 to 0.3 eV. The shifts of metal–metal bonds in GaSe and InSe had the right sign and were 33% too small, but are too few for a test. No shift at a vacancy or a hydride was checked.", "series": "XPS shifts: added H atoms in amorphous In–Ga oxide (In:Ga = 3:1)", "cell": {"name": "cell 3, site 142", "atoms_with_no_defect": "In54 Ga18 O108", "side_Å": 13.35, "film's_density_g/cm³": 6.51}, "charge": "+1", "hydrogen_is": "a hydroxyl", "atoms_within_4_Å_of_the_defect_or_described_below,_by_their_numbers_in_this_cell,_xyz_in_Å": "H 180: 0.00 0.00 0.00; O 110: 0.53 -0.57 -0.60; O 91: -0.63 0.17 1.72; O 137: 0.50 2.16 -0.71; In 49: 1.52 -1.58 0.97; Ga 58: -2.43 -0.07 1.09; O 123: -2.02 -1.75 0.23; In 19: 1.77 0.88 -1.85; In 36: -0.88 -2.07 -1.63; O 73: -2.50 1.43 -0.02; In 32: -1.23 1.87 -1.81; O 151: 2.03 0.23 2.08; O 117: -1.26 -0.28 -2.66; In 45: 0.03 1.93 2.60; O 154: 0.05 -2.58 2.11; O 142: 3.37 0.48 -0.49; Ga 70: 2.98 1.39 1.07; O 149: 2.11 -2.75 -0.71; O 156: 0.50 1.62 -3.37; In 41: -1.11 -1.20 3.42; O 128: -0.83 3.52 1.51", "atoms": [{"line": "O 1s of atom 110", "is": "a hydroxyl's O", "neighbours_(and_how_many_O_each_metal_has)": "In at 2.12 Å (5 O), In at 2.28 Å (6 O), In at 2.30 Å (6 O); H at 0.987 Å", "from_the_defect_Å": 0.99, "in_the_perfect_film": "In at 2.04 Å (6 O), In at 2.10 Å (6 O), In at 2.11 Å (6 O)", "moved_from_there_Å": 0.19, "initial-state_shift_in_r²SCAN_eV": 1.01, "of_which_the_change_from_the_perfect_film_eV": 1.7, "shift_with_the_hole_eV": {"r²SCAN": 1.64, "LAK": 1.75, "HSE06": 1.64}}, {"line": "In 3d of atom 19", "is": "the most changed metal within 4 Å", "neighbours": "O at 2.11, 2.13, 2.14, 2.18, 2.22 and 2.28 Å; nearest metal In at 3.16 Å", "from_the_defect_Å": 2.71, "in_the_perfect_film": "O at 2.10, 2.13, 2.17, 2.18, 2.19 and 2.25 Å; nearest metal In at 3.09 Å", "moved_from_there_Å": 0.1, "initial-state_shift_in_r²SCAN_eV": -0.13, "of_which_the_change_from_the_perfect_film_eV": 0.39, "shift_with_the_hole_eV": {"r²SCAN": -0.08, "LAK": -0.09, "HSE06": -0.08}}], "other_atoms_within_4_Å": {"columns": "the atom (and its neighbours), its distance from the defect in Å, its initial-state shift in r²SCAN, and the change in that from the perfect film, in eV", "rows": ["O 91 (In2Ga, was In3Ga) 1.84 -0.26 0.17", "O 137 (In3) 2.33 -0.24 0.24", "In 49 (5 O, was 6 O) 2.40 0.47 0.21", "Ga 58 (5 O) 2.67 0.05 0.12", "O 123 (In3Ga) 2.68 0.32 0.10", "In 36 (6 O) 2.77 0.07 0.39", "O 73 (In3Ga) 2.88 0.26 0.01", "In 32 (6 O) 2.88 0.21 0.05", "O 151 (In2Ga, was In3Ga) 2.92 0.64 -0.09", "O 117 (In4) 2.96 -0.24 0.14", "In 45 (4 O, was 5 O) 3.24 0.31 0.19", "O 154 (In4) 3.33 0.00 0.13", "O 142 (InGa2) 3.43 0.52 0.16", "Ga 70 (4 O) 3.46 0.11 0.10", "O 149 (InGa2) 3.54 0.15 0.44", "O 156 (In4) 3.77 -0.12 0.19", "In 41 (6 O) 3.79 0.14 0.12", "O 128 (In3) 3.92 -0.14 0.16"]}, "initial-state_shifts_in_r²SCAN_of_the_cell's_107_O_other_than_a_hydroxyl's": {"mean_change_from_the_perfect_film_of_the_11_within_4_Å_eV": 0.15, "greatest_eV": {"here": 0.89, "at_the_same_sites_in_the_perfect_film": 0.73}, "number_over_+0.8_eV": {"here": 1, "at_the_same_sites_in_the_perfect_film": 0}}, "rough_addition_to_the_shifts_beside_the_defect_if_it_were_alone,_with_no_background_or_free_carriers,_as_a_point_charge_in_the_film's_calculated_static_permittivity_eV": 0.17, "mean_seconds_for_one_hole_on_16_vCPUs,_with_the_last_two_starting_from_r²SCAN's_orbitals": {"the start in PBEsol": 320, "r²SCAN": 496, "LAK": 636, "HSE06": 2766}, "run_times": ["r²SCAN ground state, with core levels and field gradients, in VASP, 2 runs (180 to 181 atoms): 660 to 786 s each on 16 vCPUs (AMD EPYC, Intel Xeon).", "single points with a core hole in r²SCAN, then LAK, then HSE06, in VASP, 2 runs (181 atoms): 3,985 to 4,458 s each on 16 vCPUs (Intel Xeon).", "LAK ground state, with core levels and field gradients, in VASP (181 atoms): 916 s on 16 vCPUs (Intel Xeon).", "HSE06 ground state, with core levels and field gradients, in VASP (181 atoms): 3,357 s on 16 vCPUs (AMD EPYC)."]}